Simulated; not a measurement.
{"formula": "Li2S", "space_group": "Fm-3m", "property": "Raman spectrum", "method": {"name": "harmonic modes at Γ, from force constants, Born charges and Raman tensors by perturbation theory in r²SCAN, with Placzek's formula for a powder's areas at 532 nm and 300 K, off resonance", "program": "The DFT code, with our own scripts for the modes, their symmetries and their areas", "known_error": "In our tests on 40 insulators, half of 110 measured Raman lines were met within 1.4%, and nine in ten within 7%; the line of largest area was the one that is measured strongest in 8 of 10 crystals (whose spectra we took from memory), and no efficiency was set against a measured one."}, "notes": ["The remaining notes are on the crystal's structure and ground state.", "The gap in r²SCAN is typically 20 to 30% too narrow, by our tests."], "structure": {"cell": {"a": 5.69}, "sites": [["Li", "8c", 0.25, 0.25, 0.25], ["S", "4a", 0, 0, 0]], "relaxed_in": "r²SCAN", "starting_structure": "a measured one from the Crystallography Open Database"}, "values": {"lines_allowed_by_symmetry": 1, "strongest_line_cm-1": 384, "strongest_line_percent_of_area": 100, "strongest_line_efficiency_1e-9_per_cm_per_sr": 32, "total_efficiency_1e-9_per_cm_per_sr": 32, "lines": [{"frequency_cm-1": 384, "symmetry": "T2g", "area_percent_of_strongest": 100, "kinetic_energy_and_motion": "Li 100%"}], "optical_modes_by_where_symmetry_allows_them": {"Raman": "T2g", "infrared": "T1u"}, "mean_electronic_permittivity": 3.63}, "measured": ["The measured highest Raman-active phonon that isn't an LO mode is 373 cm⁻¹, by Raman spectroscopy, on a deposit on a glassy carbon electrode (Prehal et al., Nature Communications, 2022).", "A measured frequency includes anharmonicity, which a harmonic one leaves out, and a mode that the measurement doesn't see can lie higher."], "ground_state": {"method": "r²SCAN", "program": "dft", "energy_above_hull_meV_per_atom": 0, "magnetic_order": "none"}, "notes_on_the_results": {"notes": ["A separate calculation of its harmonic spectrum, by frozen waves, found no imaginary mode at its own wavevectors."]}, "run_times": {"this_property": ["r²SCAN DFPT Γ-point phonons, permittivity and Born charges with their ground state (3 atoms, 6×6×6 k-mesh, further k-points of its own for the field's response): 13 s on 4 vCPUs (Intel Xeon).", "r²SCAN DFPT Raman tensors and χ⁽²⁾ with their ground state (3 atoms, 4×4×4 k-mesh, 6×6×6 k-mesh for the density and further k-points of its own for the field's response): 5 s on 16 vCPUs (Intel Xeon).", "Together these used 2.2 vCPU-minutes."]}}